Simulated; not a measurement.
{"formula": "Ba7Fe6S14", "space_group": "C2/c", "property": "orbital make-up of the electronic states", "method": {"name": "r²SCAN+rVV10, with Löwdin's projections of the states", "program": "our DFT code", "known_error": "In our tests on 61 crystals, our DFT code and VASP agreed within 0.05 eV on a centre and 1 point on a share nine times in ten, but another choice of orbitals often changes a share by 10 to 60% of itself, and typically moves a centre by 0.1 eV, or by 0.3 for an early metal's d and 0.7 for a metal's p."}, "notes": ["Our DFT code projects the states on free atoms' orbitals, made orthogonal by Löwdin's method, and our own script averages over energy, so counts and shares are approximate.", "A shell's centre is the mean energy of the middle 80% of its filled states, over all its element's atoms, and its marks are the means around their 10% and 90% points. Its count includes its share of the bonds, so a formally empty shell has one too.", "Energies are from the valence-band top, and states are counted down to −12 eV, or −17 for Ba 5p and S 3p. A shell may have gaps between its marks, so its centre is a mean and needn't be a level. Weight in a distant band can pull a mark far out, and the centre too.", "The shares of the highest filled and the lowest empty state are means over any states that are degenerate with them. Those within 0.3 eV can differ, since a flatter band nearby can outweigh that state.", "The rest of the states lies in shells that aren't named, such as most elements' outer s, or in no orbital, as between the atoms. Most metals' empty p shells aren't projected on, so their neighbours' counts and shares take in part of that weight.", "The empty d shell of Ba is projected on for the shares, and not for the counts.", "The d shell of Ba is wide enough to take in part of the neighbours' states, so its weight in the filled states can be too high.", "These states are calculated without spin–orbit coupling, which would split Ba 5p.", "The remaining notes are on the crystal's structure and ground state.", "Without a U, the gap in r²SCAN+rVV10 of a compound with moments on an open d shell can be several times too narrow.", "r²SCAN+rVV10 can choose the wrong magnetic order, or give one to a crystal that really has none."], "structure": {"cell": {"a": 25.46, "b": 8.203, "c": 14.877, "beta": 118.49}, "sites": [["Ba", "4e", 0, 0.1757, 0.25], ["Ba", "8f", 0.0093, 0.2872, 0.5755], ["Ba", "8f", 0.1735, 0.0392, 0.233], ["Ba", "8f", 0.1823, 0.4706, 0.8735], ["Fe", "8f", 0.1361, 0.2346, 0.515], ["Fe", "8f", 0.1372, 0.0741, 0.9511], ["Fe", "8f", 0.14, 0.4521, 0.0877], ["S", "8f", 0.0702, 0.0299, 0.4998], ["S", "8f", 0.0758, 0.4455, 0.4247], ["S", "8f", 0.0853, 0.1583, 0.7892], ["S", "8f", 0.0874, 0.3577, 0.1649], ["S", "8f", 0.1933, 0.1394, 0.4468], ["S", "8f", 0.1942, 0.3233, 0.6796], ["S", "8f", 0.1987, 0.2611, 0.0678]], "relaxed_in": "r²SCAN+rVV10", "starting_structure": "a measured one from the Crystallography Open Database"}, "values": {"filled_shells": {"Ba 5p": {"electrons_per_atom": 6.0, "centre_eV": -12.79, "lower_mark_eV": -13.6, "upper_mark_eV": -11.8}, "Fe 3d": {"electrons_per_atom": 6.4, "centre_eV": -3.25, "lower_mark_eV": -4.8, "upper_mark_eV": -0.4}, "S 3p": {"electrons_per_atom": 5.2, "centre_eV": -2.69, "lower_mark_eV": -4.6, "upper_mark_eV": -0.9}}, "shares_within_0.3_eV_of_the_valence_band_top_percent": {"Fe 3d": 63, "S 3p": 29, "Ba 5d": 3, "the rest": 5}, "shares_within_0.3_eV_of_the_conduction_band_bottom_percent": {"Fe 3d": 71, "S 3p": 14, "Ba 5d": 9, "the rest": 6}, "shares_of_the_highest_filled_state_percent": {"Fe 3d": 79, "S 3p": 12, "Ba 5d": 2, "the rest": 6}, "shares_of_the_lowest_empty_state_percent": {"Fe 3d": 70, "Ba 5d": 12, "S 3p": 11, "the rest": 6}}, "ground_state": {"method": "r²SCAN+rVV10", "program": "our DFT code", "energy_above_hull_meV_per_atom": 0, "magnetic_order": "antiferromagnetic"}, "notes_on_the_results": {"notes": ["The highest energy at which Ba 5p holds most of the states is −12.41 eV, with no empty range between that and the next filled states."]}, "run_times": {"this_property": ["Our DFT code, r²SCAN+rVV10 single point with density of states, 2 runs (108 atoms, 3×3×3 k-mesh, 100-point k-mesh for the density of states, spin-polarised): 52 to 70 min each on 32 vCPUs (AMD EPYC).", "Of these, the runs added for the analysis of the shells (methods run: r²SCAN+rVV10) used 28 vCPU-hours.", "Of these, the runs added for the analysis of the band edges (methods run: r²SCAN+rVV10) used 37 vCPU-hours.", "A calculation may also rest on runs that weren't added for it."]}}